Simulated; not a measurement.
{"material": "amorphous SiO₂/largely crystalline HfO₂ with an oxide layer of Al", "family": "dipole layers between amorphous silica and largely crystalline hafnia", "design": {"dopant": "Al", "codopant": null, "share": 50}, "added_cations_1e14_per_cm2": {"Al": 7.26}, "method": "Learned potentials made this structure. NEP89 quenched the two films, and PET-MAD relaxed them, and then, with every mass set to 25 u, melted the middle of the stack at 5000 K, held it at 3200 K for 4.5 ps, cooled it to 1400 K in 9 ps and then to 100 K, and relaxed it. r²SCAN at 500 eV (PAW, Γ point, dipole correction) then relaxed it for up to 12 steps, towards 0.12 eV/Å. Atoms tagged 0 stayed where the potentials put them, and those tagged 2 moved as one body. The undoped stacks' and crystalline oxides' values were calculated beforehand in the DFT code, with the same PAW files. A threshold shift is the vacuum step of a blank, which is the same stack with a layer of HfO₂, less this stack's.", "check_against_measurements": "This method missed its check: for six elements, differences between mean shifts were 0.32 V off, where 0.25 was allowed and predicting no change gives 0.44. That supports a large change's direction, and not its size. The other quantities are unchecked. Measured with Al alone, in other stacks: +40 mV for each 10¹⁴/cm² (Suarez-Segovia et al., IEEE Electron Device Letters), and +0.12 V for 0.56 nm of its oxide (Zheng et al., IEEE Transactions on Electron Devices, 2022).", "limits": "There is no silicon channel, gate metal or fixed charge, and the layer was put at the interface by hand. The potentials have no explicit long-range electrostatics. PET-MAD's energies favour large dipoles more than r²SCAN's do, so it probably exaggerates differences between layers. The slab's free faces can set its gap. The melt's height is fixed by an assumed volume for each oxide, which the added thickness mostly repeats.", "note": "This is one small glass. Its step scatters from glass to glass by 0.6 to 1.2 V, depending on the layer, so only the mean of many is a prediction. A state's shares are as the DFT code divides it among the atoms, and another division would give other shares.", "zero_of_the_shifts": "The blank only adds HfO₂ to HfO₂, which should shift nothing, yet its vacuum step lies 0.26 ± 0.05 V from that of the stack with no layer, for an unknown cause. So the zero of these shifts is unsure by about that much, and those from the blank were mostly more negative than the measured ones.", "threshold_shift_of_all_cells_V": {"mean": 0.183, "standard_error": 0.08, "cells": 128, "mean_from_the_stack_with_no_layer": 0.448}, "r2SCAN": {"vacuum_step_hafnia_less_silica_eV": -1.371, "slab_gap_eV": 4.413, "highest_filled_state_shares": {"O": 0.95, "Si": 0.0, "Hf": 0.02, "Al": 0.02}, "lowest_empty_state_shares": {"O": 0.4, "Si": 0.0, "Hf": 0.6, "Al": 0.0}, "threshold_shift_V": 0.623, "largest_force_left_eV_per_angstrom": 0.063, "dopants": {"Al": {"effective_coordination_number": 4.09, "oxygen_bond_angstrom": 1.777, "share_of_its_oxygens_on_Si": 0.5, "share_of_its_oxygens_on_Hf": 0.46}}, "Si_O_Si_bridges": 42, "oxygens_on_one_Si": 12, "O_O_bonds": 0}, "structure_from_the_learned_potentials": {"cell_angstrom": [10.5, 10.5, 28.0], "elements": "O Si Si O Si Si O O O O O O O O Si Si O Si O O Si O Si O O O O O O O O O Si Si Si Si O Si O O O O O O O O O Si Si Si O O Si O Si Si Si O O Si O Si O O O O O O O O Si O O O O Hf O Hf Hf O O Hf O O Hf O O O O O O O O O Hf O O O O Hf Hf O Hf Hf Hf O O Hf O Hf O O Hf Hf Hf O Hf O Hf Hf O Hf O O O O O O O O O O O O Hf O O Hf O O Hf Hf O O Al O O O O Al O O Al Al Al O O O Al Al O Al O O", "tags": "00111101010010011110101010000111100000111001111110000100010111100000100121211221211121122222111212121221122221222221121211111112212111122221121211111111111111111111", "positions_angstrom": [[3.792, 8.636, 7.586], [7.759, 6.128, 5.853], [9.949, 1.138, 9.422], [5.801, 9.243, 12.315], [0.373, 8.597, 8.97], [3.136, 8.961, 10.445], [2.529, 9.743, 5.657], [4.061, 5.193, 9.782], [0.84, 8.974, 7.46], [9.827, 7.318, 8.987], [9.82, 1.981, 7.988], [0.315, 0.647, 5.968], [1.72, 8.312, 9.883], [5.934, 2.507, 5.562], [5.158, 8.145, 8.327], [6.023, 0.196, 11.719], [8.08, 3.388, 11.757], [3.168, 1.24, 8.985], [0.662, 10.145, 13.513], [5.305, 6.587, 7.945], [10.054, 0.524, 14.248], [7.894, 6.068, 7.464], [4.77, 5.121, 11.244], [7.062, 10.428, 5.516], [6.538, 2.992, 9.642], [6.581, 5.103, 5.404], [7.075, 1.338, 7.714], [5.059, 8.904, 5.279], [7.426, 7.683, 5.444], [4.563, 8.313, 9.868], [3.057, 9.105, 12.084], [6.208, 0.399, 10.128], [7.423, 4.117, 10.45], [0.003, 4.905, 5.992], [1.467, 10.311, 6.741], [2.9, 5.617, 5.786], [6.392, 8.9, 7.584], [5.436, 4.038, 5.87], [4.32, 3.802, 12.003], [4.367, 6.337, 12.252], [8.683, 1.311, 10.427], [0.161, 3.307, 5.838], [8.515, 2.015, 5.666], [6.374, 5.222, 10.975], [2.546, 8.94, 17.191], [0.56, 1.811, 10.374], [2.843, 2.582, 9.864], [8.548, 1.858, 11.956], [6.11, 1.565, 8.98], [7.073, 1.446, 6.096], [10.377, 5.223, 7.59], [4.625, 1.343, 8.294], [3.629, 8.592, 5.95], [8.606, 4.885, 9.617], [6.535, 8.962, 5.945], [9.963, 1.967, 6.368], [4.356, 5.309, 8.209], [8.731, 10.164, 14.587], [9.2, 5.596, 5.27], [1.747, 2.598, 11.109], [3.138, 0.016, 10.014], [4.095, 6.221, 13.853], [10.156, 10.023, 9.376], [1.372, 5.433, 5.318], [4.016, 4.548, 5.199], [2.956, 5.472, 7.411], [5.168, 4.098, 7.485], [2.117, 0.875, 7.815], [7.352, 0.852, 12.574], [3.246, 7.139, 5.378], [9.157, 5.873, 8.443], [2.383, 1.645, 12.335], [4.362, 7.41, 22.801], [2.683, 3.86, 16.99], [0.864, 10.225, 22.756], [6.236, 10.328, 18.679], [4.317, 9.29, 19.077], [0.864, 3.605, 21.266], [4.364, 8.856, 21.279], [0.828, 6.324, 19.006], [6.116, 5.02, 20.785], [2.667, 5.048, 18.668], [7.812, 3.785, 19.05], [2.738, 1.138, 16.881], [4.363, 3.604, 21.269], [9.7, 3.369, 17.251], [0.682, 1.026, 18.392], [6.116, 10.27, 20.795], [0.863, 4.97, 22.742], [7.862, 10.224, 22.756], [7.866, 4.971, 22.742], [2.614, 5.019, 20.786], [6.086, 3.971, 17.036], [9.626, 8.778, 17.233], [2.465, 10.419, 18.509], [7.861, 2.166, 22.797], [10.223, 5.479, 13.934], [7.861, 7.411, 22.8], [4.035, 2.672, 14.635], [6.113, 6.266, 22.372], [7.817, 7.701, 17.237], [4.362, 2.164, 22.8], [0.864, 8.858, 21.282], [1.034, 2.455, 16.793], [7.709, 2.782, 16.967], [2.614, 2.49, 20.984], [9.614, 7.744, 20.99], [7.864, 8.858, 21.28], [9.612, 10.27, 20.8], [6.01, 5.114, 18.71], [6.113, 7.743, 20.989], [2.613, 10.271, 20.797], [9.613, 6.265, 22.372], [9.612, 1.023, 22.381], [2.613, 6.266, 22.372], [0.887, 9.073, 19.119], [9.698, 4.944, 18.614], [0.864, 2.167, 22.796], [9.589, 10.277, 18.643], [6.113, 1.019, 22.378], [2.644, 6.49, 17.122], [0.909, 7.583, 17.536], [5.844, 6.436, 17.035], [6.767, 1.716, 15.494], [0.964, 3.812, 19.086], [2.674, 5.388, 14.105], [5.19, 1.084, 17.65], [9.613, 2.491, 20.986], [4.368, 10.222, 22.753], [7.952, 6.262, 18.574], [4.365, 4.97, 22.742], [7.774, 6.735, 15.462], [4.34, 6.476, 19.047], [7.998, 0.963, 18.112], [4.288, 7.739, 17.539], [9.614, 5.019, 20.784], [6.112, 2.491, 20.985], [7.862, 3.606, 21.267], [2.614, 7.745, 20.989], [4.365, 3.933, 19.199], [4.552, 1.039, 15.743], [2.613, 1.021, 22.379], [7.908, 9.075, 19.178], [0.864, 7.411, 22.8], [9.186, 5.607, 15.261], [3.412, 10.424, 14.315], [10.03, 6.122, 16.806], [5.048, 5.204, 14.712], [1.425, 3.376, 14.888], [1.068, 4.524, 13.546], [10.49, 1.219, 15.638], [5.727, 10.041, 14.841], [3.072, 4.052, 15.287], [7.198, 0.379, 14.436], [6.484, 5.304, 15.731], [4.193, 7.691, 14.493], [6.144, 8.884, 17.287], [1.336, 3.929, 11.892], [2.253, 10.437, 13.006], [4.617, 9.192, 13.664], [9.656, 1.716, 13.109], [3.963, 2.403, 12.876], [7.996, 4.29, 15.509], [4.921, 1.14, 12.332]]}, "structure_after_r2SCAN": {"cell_angstrom": [10.5, 10.5, 28.0], "elements": "O Si Si O Si Si O O O O O O O O Si Si O Si O O Si O Si O O O O O O O O O Si Si Si Si O Si O O O O O O O O O Si Si Si O O Si O Si Si Si O O Si O Si O O O O O O O O Si O O O O Hf O Hf Hf O O Hf O O Hf O O O O O O O O O Hf O O O O Hf Hf O Hf Hf Hf O O Hf O Hf O O Hf Hf Hf O Hf O Hf Hf O Hf O O O O O O O O O O O O Hf O O Hf O O Hf Hf O O Al O O O O Al O O Al Al Al O O O Al Al O Al O O", "tags": "00111101010010011110101010000111100000111001111110000100010111100000100121211221211121122222111212121221122221222221121211111112212111122221121211111111111111111111", "positions_angstrom": [[3.792, 8.636, 7.586], [7.759, 6.128, 5.853], [9.953, 1.113, 9.388], [5.826, 9.19, 12.178], [0.352, 8.587, 8.961], [3.133, 8.935, 10.402], [2.529, 9.743, 5.657], [4.018, 5.221, 9.762], [0.84, 8.974, 7.46], [9.811, 7.313, 8.988], [9.82, 1.981, 7.988], [0.315, 0.647, 5.968], [1.701, 8.308, 9.873], [5.934, 2.507, 5.562], [5.158, 8.145, 8.327], [6.077, 0.123, 11.563], [8.014, 3.393, 11.761], [3.176, 1.219, 8.964], [0.671, 10.115, 13.286], [5.305, 6.587, 7.945], [10.107, 0.486, 14.098], [7.894, 6.068, 7.464], [4.796, 5.169, 11.173], [7.062, 10.428, 5.516], [6.506, 2.971, 9.651], [6.581, 5.103, 5.404], [7.075, 1.338, 7.714], [5.059, 8.904, 5.279], [7.426, 7.683, 5.444], [4.564, 8.3, 9.855], [3.101, 9.069, 12.042], [6.314, 0.294, 9.984], [7.416, 4.108, 10.415], [0.003, 4.905, 5.992], [1.467, 10.311, 6.741], [2.9, 5.617, 5.786], [6.392, 8.9, 7.584], [5.436, 4.038, 5.87], [4.361, 3.853, 11.931], [4.424, 6.43, 12.131], [8.701, 1.401, 10.364], [0.161, 3.307, 5.838], [8.515, 2.015, 5.666], [6.389, 5.258, 10.876], [2.659, 8.91, 16.773], [0.624, 1.691, 10.317], [2.867, 2.59, 9.779], [8.535, 1.873, 11.901], [6.111, 1.549, 8.961], [7.073, 1.446, 6.096], [10.377, 5.223, 7.59], [4.625, 1.343, 8.294], [3.629, 8.592, 5.95], [8.62, 4.841, 9.591], [6.535, 8.962, 5.945], [9.963, 1.967, 6.368], [4.356, 5.309, 8.209], [8.792, 10.116, 14.447], [9.2, 5.596, 5.27], [1.761, 2.583, 10.992], [3.132, -0.006, 9.992], [4.09, 6.27, 13.705], [10.095, 9.992, 9.356], [1.372, 5.433, 5.318], [4.016, 4.548, 5.199], [2.956, 5.472, 7.411], [5.168, 4.098, 7.485], [2.117, 0.875, 7.815], [7.385, 0.777, 12.435], [3.246, 7.139, 5.378], [9.157, 5.873, 8.443], [2.422, 1.661, 12.219], [4.508, 7.313, 22.374], [2.852, 3.819, 16.66], [1.01, 10.127, 22.329], [6.398, 10.252, 18.276], [4.46, 9.21, 18.64], [1.01, 3.508, 20.839], [4.51, 8.759, 20.852], [0.956, 6.251, 18.566], [6.262, 4.922, 20.358], [2.813, 5.033, 18.267], [7.931, 3.706, 18.638], [2.89, 1.142, 16.641], [4.509, 3.507, 20.842], [9.81, 3.347, 16.86], [0.83, 0.967, 18.112], [6.262, 10.172, 20.368], [1.009, 4.873, 22.314], [8.007, 10.127, 22.329], [8.012, 4.874, 22.314], [2.76, 4.921, 20.358], [6.188, 3.923, 16.655], [9.769, 8.722, 16.802], [2.595, 10.33, 18.157], [8.007, 2.069, 22.37], [10.268, 5.51, 13.552], [8.007, 7.314, 22.373], [4.14, 2.668, 14.391], [6.258, 6.169, 21.944], [7.962, 7.635, 16.833], [4.507, 2.067, 22.372], [1.01, 8.761, 20.855], [1.186, 2.454, 16.582], [7.832, 2.748, 16.633], [2.76, 2.393, 20.557], [9.76, 7.646, 20.563], [8.009, 8.76, 20.853], [9.758, 10.173, 20.373], [6.117, 5.069, 18.309], [6.258, 7.646, 20.561], [2.759, 10.174, 20.37], [9.758, 6.168, 21.944], [9.758, 0.926, 21.953], [2.759, 6.169, 21.944], [1.014, 8.975, 18.702], [9.816, 4.912, 18.197], [1.009, 2.069, 22.369], [9.737, 10.213, 18.208], [6.259, 0.922, 21.951], [2.767, 6.443, 16.691], [1.035, 7.535, 17.102], [6.004, 6.4, 16.666], [6.843, 1.695, 15.187], [1.107, 3.72, 18.631], [2.669, 5.455, 13.868], [5.357, 1.102, 17.393], [9.758, 2.394, 20.559], [4.513, 10.125, 22.326], [8.088, 6.196, 18.184], [4.51, 4.873, 22.315], [7.835, 6.692, 15.036], [4.454, 6.434, 18.598], [8.144, 0.888, 17.7], [4.417, 7.706, 17.067], [9.76, 4.921, 20.357], [6.257, 2.394, 20.558], [8.008, 3.508, 20.84], [2.76, 7.647, 20.562], [4.502, 3.876, 18.794], [4.668, 1.082, 15.512], [2.759, 0.924, 21.952], [8.072, 8.99, 18.755], [1.009, 7.313, 22.373], [9.233, 5.574, 14.869], [3.455, 10.464, 14.139], [10.093, 6.092, 16.399], [5.001, 5.181, 14.513], [1.517, 3.383, 14.617], [1.12, 4.543, 13.309], [10.63, 1.133, 15.472], [5.754, 10.026, 14.623], [3.185, 4.069, 14.973], [7.255, 0.292, 14.246], [6.57, 5.245, 15.37], [4.249, 7.706, 14.425], [6.308, 8.838, 16.871], [1.349, 3.948, 11.673], [2.273, 10.458, 12.872], [4.604, 9.191, 13.489], [9.654, 1.722, 13.036], [4.036, 2.374, 12.663], [8.077, 4.241, 15.127], [4.961, 1.134, 12.029]]}, "run_times": ["melt and quench of 2 cells with the learned potential PET-MAD, 64 runs (164 atoms): 2,243 to 5,578 s each on 4 vCPUs (AMD EPYC, Intel Xeon).", "r²SCAN relaxation, 128 runs (164 atoms): 92 to 671 s each on 16 vCPUs (AMD EPYC, Intel Xeon).", "HSE06 single point, 4 runs (164 atoms): 344 to 856 s each on 16 vCPUs (AMD EPYC, Intel Xeon)."]}